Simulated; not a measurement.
{"formula": "Ti12CuAl3", "space_group": "P4/mmm", "property": "magnetic ground state among collinear orders", "method": {"name": "r²SCAN", "program": "dft", "known_error": "On metals with no moment on V to Ni or in an f shell in our tests, it told rightly whether a magnet has a net moment or is an antiferromagnet in 4 of 7, gave moments to 7 of 18 that have no magnetic order, and made weak magnets' moments several times too large. Its competing phases and elements may have used any of our builds. Put on one zero, their energies agreed within 0.13 meV per atom in nine of ten, but about one magnetic run in fifty ended in another state."}, "notes": ["The moments are spins alone, and a site's is that within a sphere whose radius is about 0.4 of its atom's shortest bond.", "A label such as Ti1 counts that element's sites, in the structure's order.", "r²SCAN can give a metal moments that are too large, or that the real one lacks, and can choose the wrong order."], "caution": "Some of these results are doubtful; see the notes after them.", "structure": {"cell": {"a": 4.026, "c": 16.133}, "sites": [["Ti", "1a", 0, 0, 0], ["Ti", "1b", 0, 0, 0.5], ["Ti", "2g", 0, 0, 0.2455], ["Ti", "4i", 0, 0.5, 0.122], ["Ti", "4i", 0, 0.5, 0.3741], ["Cu", "1c", 0.5, 0.5, 0], ["Al", "1d", 0.5, 0.5, 0.5], ["Al", "2h", 0.5, 0.5, 0.2461]], "relaxed_in": "r²SCAN", "starting_structure": "a calculated one from the Alexandria database"}, "values": {"magnetic_order": "antiferromagnetic", "kind_of_order_is_decided_in_this_method": true, "net_moment_μB_per_formula_unit": 0.0, "site_moments_μB": {"Ti1": [0.87, -0.87], "Ti2": [0.44, -0.44], "Ti3": [0.42, -0.42], "Ti4": [0.3, -0.3, 0.0], "Ti5": [0.52, -0.52, 0.0]}, "list_of_orders": [{"order": "the ground state's order (spins opposed in all of the Ti2–Ti5 pairs at 2.85 Å, none of the Ti1–Ti3 pairs at 3.94 Å, half of the Ti1–Ti1 pairs at 4.03 Å, half of the Ti2–Ti2 pairs at 4.03 Å and 2/5 of the Ti5–Ti5 pairs at 4.03 Å)", "energy_meV_per_magnetic_atom": -14.0}, {"order": "spins opposed in half of the Ti1–Ti1 pairs at 4.03 Å (0.8 μB on only 1/8 of the Ti)", "energy_meV_per_magnetic_atom": -4.3}, {"order": "spins opposed in none of the Ti1–Ti1 pairs at 4.03 Å and 1/5 of the Ti5–Ti5 pairs at 4.03 Å (0.2 to 0.9 μB on only 5/8 of the Ti)", "energy_meV_per_magnetic_atom": -2.3}, {"order": "parallel spins (0.9 μB on only 1/8 of the Ti)", "energy_meV_per_magnetic_atom": 0}]}, "ground_state": {"method": "r²SCAN", "program": "dft", "energy_above_hull_meV_per_atom": 44}, "notes_on_the_results": {"notes": ["By their coarse meshes of k-points, the list's energies can be several meV off.", "Spins are opposed in all of the Ti2–Ti5 pairs at 2.86 Å and in half of the Ti1–Ti1 pairs at 4.03 Å. The spins form alternating (210) layers, 1.8 Å apart.", "This is the lowest state found from seven collinear starts. The list's distances and energies, per magnetic atom, are from rougher runs with fewer k-points, on the structure relaxed from parallel spins. With the two compared states relaxed and with the full k-points, this state lies 14.6 meV per magnetic atom below parallel spins. The list leaves out further states, from −1.6 up. The atoms that count as magnetic here are 1/3 of the Ti.", "In its magnetic order, a distortion strains the crystal by up to 0.3%, which is averaged out in the structure that is given."]}}